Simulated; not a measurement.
{"formula": "CdTc2O8", "space_group": "P-3m1", "property": "electric field gradients and quadrupole couplings", "method": {"name": "r²SCAN+rVV10", "program": "dft", "known_error": "In our tests on 74 crystals, 83 quadrupole couplings of various elements lay typically 10% from the measured ones, and within 25% four times in five, though small ones can be far off."}, "notes": ["The gradients are for atoms at rest. Vzz is the tensor's principal value of largest size. A coupling is the size of eQVzz/h, for the isotope's tabulated quadrupole moment Q (Stone, IAEA, INDC(NDS)-0833, 2021). A site's number counts its element's sites in the structure's order.", "The remaining notes are on the crystal's structure and ground state.", "The gap in r²SCAN+rVV10 is typically 20 to 30% too narrow, by our tests."], "values": {"sites": {"Cd": {"Vzz_1e21_V_per_m2": 4.18, "asymmetry": 0.0}, "Tc": {"Vzz_1e21_V_per_m2": 4.37, "asymmetry": 0.0, "isotope": "99Tc", "quadrupole_coupling_size_MHz": 13.6, "highest_NQR_line_MHz": 2.27}, "O1": {"Vzz_1e21_V_per_m2": 3.18, "asymmetry": 0.0, "Vzz_axis": "along c (towards a neighbouring Tc)", "isotope": "17O", "quadrupole_coupling_size_MHz": 1.97, "highest_NQR_line_MHz": 0.59}, "O2": {"Vzz_1e21_V_per_m2": 5.42, "asymmetry": 0.17, "Vzz_axis": "towards a neighbouring Tc", "isotope": "17O", "quadrupole_coupling_size_MHz": 3.36, "highest_NQR_line_MHz": 1.0}}}, "structure": {"cell": {"a": 6.16, "c": 4.941}, "sites": [["Cd", "1a", 0, 0, 0], ["Tc", "2d", "1/3", "2/3", 0.344], ["O", "2d", "1/3", "2/3", 0.6859], ["O", "6i", 0.1798, 0.8202, 0.2388]], "relaxed_in": "r²SCAN+rVV10", "starting_structure": "a calculated one from the Open Quantum Materials Database"}, "ground_state": {"method": "r²SCAN+rVV10", "program": "dft", "energy_above_hull_meV_per_atom": 0, "magnetic_order": "none"}, "notes_on_the_results": {"notes": ["By Löwdin's projections, O1's p orbital along the axis of Vzz holds 1.46 electrons, and the two across it 1.59 each on average; O2's p orbital along the axis of Vzz holds 1.50 electrons, and the two across it 1.65 each on average. These counts move charge from anions to cations, so they compare only between sites with like neighbours, and to about 0.03 electron. In our tests an imbalance of under 0.2 electron followed the gradient poorly."]}, "run_times": {"this_property": ["r²SCAN+rVV10 single point with electric field gradients (11 atoms, 252 k-points): 11 s on 4 vCPUs (Intel Xeon).", "r²SCAN+rVV10 single point (11 atoms, 252 k-points): 19 s on 4 vCPUs (Intel Xeon).", "Together these used 2.0 vCPU-minutes."]}}